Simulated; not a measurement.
{"formula": "Zr2Cu2GeSiP2", "space_group": "P-4m2", "property": "relaxed structure and formation energy", "method": {"name": "r²SCAN", "program": "dft", "known_error": "On compounds other than oxides and halides in our tests, it missed measured formation enthalpies by 0.06 eV per atom and volumes by 1.6% on average. Its competing phases and elements may have used any of our builds. Put on one zero, their energies agreed within 0.13 meV per atom in nine of ten, but about one magnetic run in fifty ended in another state."}, "notes": ["A learned potential took the relaxation's first steps, and DFT finished it. No distortion of lower symmetry was looked for, except any that an order of spins or orbitals brings, so the crystal may be unstable against one.", "The hull is built from a list of measured and predicted phases of these elements, in the same method. Most of those were relaxed by a learned potential and then loosely by DFT, which in a few left the potential's cell as it was.", "In our tests the cohesive energies of 22 transition metals missed by 0.4 eV per atom on average, and a compound carries its elements' errors in proportion.", "The states at the Fermi level are averaged over about 0.1 eV.", "A label such as Cu1 counts that element's sites, in the structure's order.", "Our list of phases has no other structure of this formula, so none was compared."], "structure": {"cell": {"a": 3.605, "c": 9.507}, "sites": [["Zr", "2g", 0, 0.5, 0.2692], ["Cu", "1a", 0, 0, 0], ["Cu", "1b", 0.5, 0.5, 0], ["Ge", "1c", 0.5, 0.5, 0.5], ["Si", "1d", 0, 0, 0.5], ["P", "2g", 0, 0.5, 0.832]], "relaxed_in": "r²SCAN", "before_relaxation": {"source": "a calculated one from the Open Quantum Materials Database", "space_group": "P-4m2", "cell": {"a": 3.623, "c": 9.504}, "sites": [["Zr", "2g", 0, 0.5, 0.2685], ["Cu", "1a", 0, 0, 0], ["Cu", "1b", 0.5, 0.5, 0], ["Ge", "1c", 0.5, 0.5, 0.5], ["Si", "1d", 0, 0, 0.5], ["P", "2g", 0, 0.5, 0.8294]]}}, "values": {"formation_energy_eV_per_atom": -0.769, "energy_above_hull_meV_per_atom": 35, "cohesive_energy_eV_per_atom": 5.08, "band_gap_eV": 0.0, "states_at_fermi_level_per_eV_per_atom": 0.13, "unenhanced_sommerfeld_coefficient_mJ_per_K2_per_mol_of_atoms": 0.3, "density_g_per_cm3": 6.34, "volume_Å3_per_atom": 15.45, "magnetic_order": "none", "dimensions_of_bonding": 3, "is_polar": false, "nearest_neighbours_Å": {"Cu–P": 2.41, "Ge–Si": 2.55, "Zr–P": 2.72}, "neighbours": {"Zr": "4 P at 2.72 Å, 2 Ge at 2.84 Å, 2 Si at 2.84 Å, 4 Cu at 3.13 Å and 4 Zr at 3.61 Å", "Cu1": "4 P at 2.41 Å, 4 Cu at 2.55 Å and 4 Zr at 3.13 Å [CuP₄ tetrahedron, angles 97 to 116°]", "Cu2": "4 P at 2.41 Å, 4 Cu at 2.55 Å and 4 Zr at 3.13 Å [CuP₄ tetrahedron, angles 97 to 116°]", "Ge": "4 Si at 2.55 Å and 4 Zr at 2.84 Å", "Si": "4 Ge at 2.55 Å and 4 Zr at 2.84 Å", "P": "4 Cu at 2.41 Å and 4 Zr at 2.72 Å"}, "shortest_distances_of_other_pairs_Å": {"Ge–Ge": 3.61, "Si–Si": 3.61}, "lowest_mixture_of_other_formulas": [{"formula": "ZrP", "space_group": "P6_3/mmc", "share_of_atoms": 0.5, "formation_energy_eV_per_atom": -1.557, "structure_is_from": "the Materials Project"}, {"formula": "Cu4Si", "space_group": "P2_13", "share_of_atoms": 0.312, "formation_energy_eV_per_atom": -0.081, "structure_is_from": "our own calculations"}, {"formula": "Ge", "share_of_atoms": 0.125}, {"formula": "Si", "share_of_atoms": 0.062}], "energy_above_that_mixture_meV_per_atom": 35}, "notes_on_the_results": {"notes": ["Through its 4 P, Zr shares edges with 4 Zr and 4 Cu, and corners with 4 Zr (Zr–P–Zr 139°) and 8 Cu. Through its 4 P, each Cu shares edges with 4 Zr and 4 Cu, and corners with 8 Zr and 4 Cu (Cu–P–Cu 97°). That count leaves out Ge and Si.", "The formation energy is relative to ω-Zr (lower in r²SCAN than its usual form), fcc Cu, diamond Ge, diamond Si and black P (measured enthalpies usually start from red P or else from white P, which lies higher).", "No lower state came from starting with parallel spins.", "It has no gap, as the valence and conduction bands overlap, by at least 0.60 eV."]}, "run_times": {"relaxation_and_ground_state": ["The learned potential PET-MAD, first guess at the structure, which DFT may not use (8 atoms): 16 s on 4 vCPUs (AMD EPYC).", "r²SCAN single point, 5 runs (8 atoms): from 10 s (256 k-points, light settings) to 17 s (726 k-points) on 4 vCPUs (AMD EPYC), summing to 70 s.", "r²SCAN relaxation, 2 runs (8 atoms, 4 steps): 14 s (144 k-points) and 22 s (300 k-points) on 4 vCPUs (AMD EPYC).", "r²SCAN single point with band energies, 3 runs (8 atoms, 384 k-points): from 15 s (bands at 11 k-points) to 23 s (bands at 178 k-points) on 4 vCPUs (AMD EPYC), summing to 56 s.", "r²SCAN single point with band energies (8 atoms, 384 k-points, bands at 548 k-points): 14 s on 16 vCPUs (AMD EPYC).", "Together these used 16 vCPU-minutes."]}}